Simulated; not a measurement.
{"formula": "SrRhF6", "space_group": "R-3", "property": "refractive index and optical absorption", "method": {"name": "r²SCAN by independent particles, moved to HSE06's gap, without excitons, local fields, phonons or spin–orbit coupling", "program": "dft", "known_error": "We have no test on magnets, and in our tests on 54 other crystals with direct gaps over 1.2 eV, it missed the refractive index measured below the gap by 3% on average."}, "notes": ["The onsets share the error of HSE06's gap. In our one test on a magnet of a 4d or 5d metal HSE06's gap was about 2 eV wider than the measured one, and in 44 magnetic insulators of 3d metals it missed by 0.7 eV on average.", "Coordinates of k are in the reciprocal axes of the conventional cell.", "The remaining notes are on the crystal's structure and ground state.", "r²SCAN can choose the wrong magnetic order, or give one to a crystal that really has none."], "caution": "Some of these results are doubtful; see the notes after them.", "values": {"refractive_index_at_long_wavelengths": 1.75, "electronic_permittivity": 3.06, "refractive_index_at_589_nm": 1.87, "refractive_index_at_589_nm_by_polarisation": {"across c": 1.87, "along c": 1.89}, "birefringence_at_long_wavelengths": 0.118, "birefringence_at_589_nm": 0.208, "abbe_number": null, "onset_of_direct_absorption_at_1_per_μm_eV": 2.32, "onset_above_band_gap_eV": 0.03, "onset_of_direct_absorption_at_10_per_μm_eV": 2.42, "direct_absorption_at_589_nm_per_μm": 0, "efficiency_of_an_ideal_solar_cell_0.5_μm_thick_by_direct_absorption_percent": 7.3}, "structure": {"cell": {"a": 7.134, "c": 6.938}, "sites": [["Sr", "3a", 0, 0, 0], ["Rh", "3b", 0, 0, 0.5], ["F", "18f", 0.0708, 0.2361, 0.6723]], "relaxed_in": "r²SCAN", "starting_structure": "a guess, made by putting other elements into another crystal's structure, and relaxing or resizing it with learned potentials"}, "ground_state": {"method": "r²SCAN", "program": "dft", "energy_above_hull_meV_per_atom": 0, "magnetic_order": "ferromagnetic", "kind_of_order_is_decided_in_this_method": false}, "notes_on_the_results": {"notes": ["Every transition is moved up by 1.80 eV, which makes the least direct gap 2.32 eV, as in HSE06. The band gap in HSE06 is 2.28 eV, and without phonons nothing is absorbed between the two.", "The transition across r²SCAN's least direct gap, at a point near k = (0.39, 0.46, 0.18), is forbidden or nearly so: its Kane energy 2|p|²/m is under 0.01 eV. No transition at that point up to 3.0 eV higher has a mean Kane energy of 1 eV.", "The polarisations' onsets lie close together: their spread, from where one reaches 1 per μm to where all do, is 0.06 eV.", "Up to 9 eV, the mean ε₂, smoothed by 0.1 eV, has peaks of 1.6 at 2.5 eV, 1.3 at 4.7 eV, 1.6 at 5.2 eV and 4.5 at 8.0 eV.", "The mean index doesn't rise from 656 nm to 486, where it is 1.82 and 1.31, so it has no Abbe number.", "Sunlight (AM1.5G) offers 9.2 mA/cm² above the band gap of 2.28 eV, of which a film 500 nm thick on a mirror, with no reflection at its front, absorbs 4.1. With only the radiative loss of a perfect absorber with that gap, a film's efficiency would be 7.3%. That is as uncertain as the absorption near the edge.", "The shift exceeds the gap that it corrects, so the strength of the absorption near the edge is uncertain. Where that absorption is strong, the index is uncertain too, even at long wavelengths. In a magnet one shift for all transitions is crude, and those within an ion's own shell, which colour many such crystals, are missing. Its magnetic order, with its orbitals, has less symmetry than the given structure, and so adds to any difference between polarisations. Domains, or warmth, would average that part out.", "The order of its spins splits polarisations that the given structure makes alike, so the spread of the onsets is unsure, and the birefringence may owe something to that order.", "The remaining notes are on the crystal's structure and ground state.", "The magnetic order is undecided, since the lowest states are too close to rank with confidence.", "A distortion to a lower symmetry strains the crystal by up to 2.6% and shifts atoms by up to 0.02 Å, which is averaged out in the structure that is given.", "Without a U, the gap in r²SCAN of a compound with moments on an open d shell can be several times too narrow.", "The ground state leaves out spin–orbit coupling, which is strong on Rh, and can change or remove the moments, and with them the order and any gap."]}, "run_times": {"this_property": ["HSE06 single point with band energies (8 atoms, 75 k-points, bands at 10 k-points, spin-polarised): 14 s on 16 vCPUs (AMD EPYC).", "r²SCAN single point with independent-particle optics (8 atoms, 420 k-points, 210-point k-mesh for the optics, 69 bands, k·p interpolation between the k-points, spin-polarised): 18 s on 16 vCPUs (AMD EPYC).", "r²SCAN single point with independent-particle optics (8 atoms, 420 k-points, 1 k-point for the optics, 21 empty bands, spin-polarised): 21 s on 16 vCPUs (AMD EPYC).", "Together these used 14 vCPU-minutes."]}}